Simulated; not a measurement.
{"formula": "GaAl(PO4)2", "space_group": "C2", "property": "second-order optical susceptibility", "method": {"name": "r²SCAN perturbation theory to third order, for the electrons at low frequency with the ions held", "program": "The DFT code, with our own scripts for the figures over directions", "known_error": "In our tests on 17 crystals with gaps over 1.5 eV in r²SCAN, a main entry was typically 15% from the one measured with infrared light and at worst 3 times it, in NaNO₂, and small entries were far rougher."}, "notes": ["The response has local fields but no excitons, and keeps r²SCAN's own gap, which is about 5.7 eV on its k-mesh, though a mesh can miss the band edges.", "d is half of χ⁽²⁾, in Voigt's notation with x, y and z along a, b and c. Symmetry, and Kleinman's at low frequency, gives the entries that aren't listed, and all change sign in the inverted crystal.", "A powder's d is Kurtz and Perry's root mean square over orientations, which ignores phase matching. The largest d is a size, without its sign.", "Miller's ratio is the powder's d over the cube of the mean linear susceptibility.", "The remaining notes are on the crystal's structure and ground state.", "The gap in r²SCAN is typically 20 to 30% too narrow, by our tests."], "structure": {"cell": {"a": 7.044, "b": 7.028, "c": 6.911, "beta": 90.53}, "sites": [["Ga", "2a", 0, 0, 0], ["Al", "2b", 0, 0.6208, 0.5], ["P", "4c", 0.1871, 0.3086, 0.7498], ["O", "4c", 0.0551, 0.1387, 0.7855], ["O", "4c", 0.0682, 0.4833, 0.6981], ["O", "4c", 0.1836, 0.7655, 0.421], ["O", "4c", 0.1991, 0.8452, 0.0634]], "relaxed_in": "r²SCAN", "starting_structure": "a calculated one from the Materials Project"}, "values": {"powder_d_pm_per_V": 0.34, "largest_d_with_pump_and_harmonic_polarised_alike_pm_per_V": 0.58, "light_polarised_for_that_d": "at θ = 74° from z and φ = 39° from x", "d_pm_per_V": {"d16": -0.39, "d14": -0.25, "d23": 0.17, "d22": -0.09}, "refractive_indices_for_light_polarised": {"at θ = 2° from z and φ = 0° from x": 1.512, "at θ = 88° from z and φ = 180° from x": 1.519, "along b": 1.52}, "miller_ratio_pm_per_V": 0.155}, "ground_state": {"method": "r²SCAN", "program": "dft", "energy_above_hull_meV_per_atom": 8, "magnetic_order": "none"}, "run_times": {"this_property": ["r²SCAN DFPT Raman tensors and χ⁽²⁾ with their ground state (12 atoms, 48 k-points, further k-points of its own for the field's response): 52 s on 16 vCPUs (Intel Xeon)."]}}